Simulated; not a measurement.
{"formula": "Ti2Ir2BiAs", "space_group": "Pm", "property": "Bader charges", "method": {"name": "r²SCAN, with Bader's analysis of the density", "program": "our DFT code", "known_error": "In our tests on over 100 crystals, our DFT code's and VASP's mean charges of an element differed by 0.01 e in the median, and by about 0.3 e at most, in perchlorates, where our DFT code's match a calculation with all the electrons."}, "notes": ["Sites are numbered by element in the order of the structure's list, and are given only where an element's atoms differ by 0.05 e or more.", "A Bader charge is not an oxidation state: in a salt it's usually smaller, and in an alloy it also counts how the atoms share the space.", "Our own script averages the atoms' charges, and gives any maximum of the density on a bond between two like atoms of a non-metal or metalloid to those atoms.", "The values leave out spin–orbit coupling.", "The remaining notes are on the crystal's structure and ground state.", "With spin–orbit coupling a gap in r²SCAN is usually too narrow, so it needn't be nearer the real one than the gap without."], "caution": "The crystal's structure or ground state is in some doubt; see the notes after the results.", "structure": {"cell": {"a": 10.539, "b": 4.289, "c": 10.606, "beta": 109.55}, "sites": [["Ti", "1a", 0, 0, 0], ["Ti", "1a", 0.2403, 0, 0.7553], ["Ti", "1a", 0.489, 0, 0.5099], ["Ti", "1a", 0.748, 0, 0.2739], ["Ti", "1b", 0.1194, 0.5, 0.3985], ["Ti", "1b", 0.3729, 0.5, 0.1353], ["Ti", "1b", 0.6128, 0.5, 0.8787], ["Ti", "1b", 0.8736, 0.5, 0.635], ["Ir", "1a", 0.0018, 0, 0.7563], ["Ir", "1a", 0.238, 0, 0.5174], ["Ir", "1a", 0.5071, 0, 0.2729], ["Ir", "1a", 0.7437, 0, 0.0078], ["Ir", "1b", 0.1239, 0.5, 0.1172], ["Ir", "1b", 0.3595, 0.5, 0.8732], ["Ir", "1b", 0.604, 0.5, 0.6242], ["Ir", "1b", 0.8728, 0.5, 0.4009], ["Bi", "1a", 0.2441, 0, 0.2622], ["Bi", "1a", 0.4926, 0, 0.0118], ["Bi", "1a", 0.7433, 0, 0.7555], ["Bi", "1b", 0.8746, 0.5, 0.1407], ["As", "1a", 0.9938, 0, 0.5134], ["As", "1b", 0.1202, 0.5, 0.8783], ["As", "1b", 0.3651, 0.5, 0.6342], ["As", "1b", 0.6203, 0.5, 0.39]], "relaxed_in": "r²SCAN", "starting_structure": "a calculated one from the Open Quantum Materials Database"}, "values": {"mean_charges_e": {"Ti": 1.5, "Ir": -1.42, "Bi": 0.08, "As": -0.25}, "charges_of_unlike_sites_e": {"Ir1": -1.34, "Ir2": -1.34, "Ir3": -1.42, "Ir4": -1.61, "Ir5": -1.48, "Ir6": -1.42, "Ir7": -1.41, "Ir8": -1.34}, "mean_basin_volumes_Å3": {"Ti": 10.7, "Ir": 23.8, "Bi": 24.3, "As": 19.6}}, "ground_state": {"method": "r²SCAN", "program": "our DFT code", "energy_above_hull_meV_per_atom": 69, "magnetic_order": "none"}, "notes_on_the_results": {"notes": ["The remaining notes are on the crystal's structure and ground state.", "The ground state's band edges weren't searched for again with spin–orbit coupling, so its gap with that may be too wide.", "Spin–orbit coupling narrows the gap in r²SCAN little, if at all. In our tests on such compounds of Pb, Bi or Po, that gap was typically 20 to 30% narrower than HSE06's, which may itself be too wide."]}, "run_times": {"this_property": ["Our DFT code, r²SCAN single point with Bader charges (24 atoms, 84 k-points): 92 s on 16 vCPUs (Intel Xeon)."]}}